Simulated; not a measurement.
{"formula": "CsSbS6", "space_group": "P2_1/c", "property": "refractive index and optical absorption", "method": {"name": "r²SCAN+rVV10 by independent particles, moved to HSE06's gap, without excitons, local fields, phonons or spin–orbit coupling", "program": "dft", "known_error": "In our tests on 54 crystals with direct gaps over 1.2 eV, it missed the refractive index measured below the gap by 3% on average, while Abbe numbers were about a quarter too high, and absorption near the edge was often only half the measured."}, "notes": ["If p, d or f levels of Sb form a band edge, spin–orbit coupling mixes them, which can brighten a weak or forbidden transition, though not one that parity forbids, and can shrink the spread between polarisations.", "The onsets share the error of HSE06's gap. In our tests on 150 semiconductors to which it gave 1 to 4 eV, HSE06 missed the measured gap by 0.3 eV on average, and was up to about 1 eV too narrow in ionic ones.", "Coordinates of k are in the reciprocal axes of the conventional cell.", "The remaining notes are on the crystal's structure and ground state.", "The gap in r²SCAN+rVV10 is typically 20 to 30% too narrow, by our tests."], "structure": {"cell": {"a": 5.891, "b": 14.326, "c": 11.452, "beta": 109.07}, "sites": [["Cs", "4e", 0.2333, 0.0899, 0.3132], ["Sb", "4e", 0.4144, 0.0964, 0.8847], ["S", "4e", 0.0832, 0.1906, 0.572], ["S", "4e", 0.16, 0.615, 0.6191], ["S", "4e", 0.2268, 0.7269, 0.7381], ["S", "4e", 0.2576, 0.681, 0.9145], ["S", "4e", 0.2465, 0.0654, 0.6348], ["S", "4e", 0.3796, 0.5706, 0.3756]], "relaxed_in": "r²SCAN+rVV10", "starting_structure": "a calculated one from the Materials Project"}, "values": {"refractive_index_at_long_wavelengths": 2.38, "electronic_permittivity": 5.68, "refractive_index_at_589_nm": 2.61, "refractive_index_at_589_nm_by_polarisation": {"along b": 2.38, "at 36° from a": 2.64, "at 17° from c": 2.8}, "birefringence_at_long_wavelengths": 0.274, "birefringence_at_589_nm": 0.417, "abbe_number": null, "onset_of_direct_absorption_at_1_per_μm_eV": 2.43, "onset_above_band_gap_eV": 0.12, "onset_of_direct_absorption_at_10_per_μm_eV": 2.95, "direct_absorption_at_589_nm_per_μm": 0, "efficiency_of_an_ideal_solar_cell_0.5_μm_thick_by_direct_absorption_percent": 12.9}, "ground_state": {"method": "r²SCAN+rVV10", "program": "dft", "energy_above_hull_meV_per_atom": 0, "magnetic_order": "none"}, "notes_on_the_results": {"notes": ["Every transition is moved up by 0.52 eV, which makes the least direct gap 2.38 eV, as in HSE06. The band gap in HSE06 is 2.31 eV, and without phonons nothing is absorbed between the two.", "The transition across r²SCAN+rVV10's least direct gap, at the zone-boundary point k = (0.5, 0, 0), is weak: its Kane energy 2|p|²/m is 0.02 eV, as a mean over polarisations. That is summed over the 3 transitions within about 0.03 eV of the lowest. The first transition at that point whose mean Kane energy is 1 eV or more lies 0.32 eV higher.", "Some polarisation reaches 1 per μm at 2.40 eV, and at 2.60 eV all of them do, a spread of 0.20 eV. The first polarisation lies at 31° from c and the last along b, 90° apart.", "Up to 9 eV, the mean ε₂, smoothed, has peaks of 6.7 at 4.3 eV and 6.2 at 5.4 eV.", "The mean index rises by 0.4032 from 656 to 486 nm, for an Abbe number of 4.0, which doesn't count, since the crystal absorbs at or near those wavelengths.", "Sunlight (AM1.5G) offers 8.8 mA/cm² above the band gap of 2.31 eV, of which a film 500 nm thick on a mirror, with no reflection at its front, absorbs 7.0 by direct transitions. With only the radiative loss of a perfect absorber with that gap, a film's efficiency would be 12.9%."]}, "run_times": {"this_property": ["HSE06 single point with band energies (32 atoms, 6 k-points, bands at 7 k-points): 55 s on 32 vCPUs (AMD EPYC).", "r²SCAN+rVV10 single point with independent-particle optics, 2 runs (32 atoms, 20 k-points): 39 s (1 k-point for the optics, 59 empty bands) and 23 min (161 empty bands) on 16 vCPUs (AMD EPYC).", "Together these used 6.7 vCPU-hours."]}}